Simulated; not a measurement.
{"formula": "NaHgCdF6", "space_group": "Pc", "property": "refractive index and optical absorption", "method": {"name": "r²SCAN by independent particles, moved to HSE06's gap, without excitons, local fields, phonons or spin–orbit coupling", "program": "dft", "known_error": "We have no test on magnets, and in our tests on 54 other crystals with direct gaps over 1.2 eV, it missed the refractive index measured below the gap by 3% on average."}, "notes": ["The onsets share the error of HSE06's gap. We have no test on such magnets, and in our tests on 44 magnetic insulators of 3d metals HSE06 missed the measured gap by 0.7 eV on average.", "The remaining notes are on the crystal's structure and ground state.", "r²SCAN can choose the wrong magnetic order, or give one to a crystal that really has none."], "caution": "Some of these results are doubtful; see the notes after them.", "structure": {"cell": {"a": 3.93, "b": 5.386, "c": 12.144, "beta": 108.84}, "sites": [["Na", "2a", 0, 0.2407, 0], ["Hg", "2a", 0.3375, 0.2481, 0.335], ["Cd", "2a", 0.6336, 0.2605, 0.658], ["F", "2a", 0.117, 0.0629, 0.6551], ["F", "2a", 0.247, 0.4392, 0.1804], ["F", "2a", 0.4297, 0.0251, 0.4813], ["F", "2a", 0.5521, 0.49, 0.0094], ["F", "2a", 0.7493, 0.0074, 0.3189], ["F", "2a", 0.9143, 0.4977, 0.8329]], "relaxed_in": "r²SCAN", "starting_structure": "a calculated one from the Alexandria database"}, "values": {"refractive_index_at_long_wavelengths": 1.89, "electronic_permittivity": 3.56, "refractive_index_at_589_nm": 2.34, "refractive_index_at_589_nm_by_polarisation": {"nearly perpendicular to the bc plane": 2.04, "at 5° from c": 2.52, "along b": 2.46}, "birefringence_at_long_wavelengths": 0.158, "birefringence_at_589_nm": 0.478, "abbe_number": null, "onset_of_direct_absorption_at_1_per_μm_eV": 1.88, "onset_above_band_gap_eV": 0.03, "onset_of_direct_absorption_at_10_per_μm_eV": 1.95, "direct_absorption_at_589_nm_per_μm": 18, "efficiency_of_an_ideal_solar_cell_0.5_μm_thick_by_direct_absorption_percent": 25.2}, "ground_state": {"method": "r²SCAN", "program": "dft", "energy_above_hull_meV_per_atom": 54, "magnetic_order": "antiferromagnetic", "kind_of_order_is_decided_in_this_method": false}, "notes_on_the_results": {"notes": ["Every transition is moved up by 1.13 eV, which makes the least direct gap 1.85 eV, as in HSE06. That is also its band gap.", "The transition across r²SCAN's least direct gap is forbidden or nearly so: its Kane energy 2|p|²/m is under 0.01 eV. No transition at that point up to 3.0 eV higher has a mean Kane energy of 1 eV. But absorption is strong just above that gap, so the transition across the least direct gap doesn't describe the edge.", "The polarisations' onsets lie close together: their spread, from where one reaches 1 per μm to where all do, is 0.04 eV.", "Up to 9 eV, the mean ε₂, smoothed by 0.1 eV, has peaks of 3.1 at 2.1 eV, 1.9 at 3.8 eV and 3.0 at 4.6 eV.", "Light of 589 nm lies above the direct gap, so the index there is the real part of a complex one, which we haven't tested and which can change fast with the wavelength. The mean index doesn't rise from 656 nm to 486, where it is 2.56 and 1.66, so it has no Abbe number.", "Sunlight (AM1.5G) offers 18.3 mA/cm² above the band gap of 1.85 eV, of which a film 500 nm thick on a mirror, with no reflection at its front, absorbs 17.6. With only the radiative loss of a perfect absorber with that gap, a film's efficiency would be 25.2%. That is as uncertain as the absorption near the edge.", "The shift exceeds the gap that it corrects, so the strength of the absorption near the edge is uncertain. Where that absorption is strong, the index is uncertain too, even at long wavelengths. In a magnet one shift for all transitions is crude, and those within an ion's own shell, which colour many such crystals, are missing. If p, d or f levels of Hg form a band edge, spin–orbit coupling mixes them, which can brighten a weak or forbidden transition, though not one that parity forbids.", "The remaining notes are on the crystal's structure and ground state.", "The crystal's relaxation began in space group P4_2nm with 18 atoms in the primitive cell, and didn't keep that symmetry.", "The magnetic order is undecided, since the lowest states are too close to rank with confidence.", "The gap depends on the order: in r²SCAN and on the same k-points, another state, with a net moment of 1.0 μB per formula unit, has a gap that is 0.13 eV narrower.", "At its size, the gap in r²SCAN is typically 20 to 40% too narrow, by our tests, and can be under half the real one."]}, "run_times": {"this_property": ["HSE06 single point with band energies (36 atoms, 24 k-points, bands at 4 k-points, spin-polarised): 3.5 min on 32 vCPUs (Intel Xeon).", "r²SCAN single point with independent-particle optics (36 atoms, 192 k-points, 96-point k-mesh for the optics, 287 bands, k·p interpolation between the k-points, spin-polarised): 8.9 min on 16 vCPUs (Intel Xeon).", "r²SCAN single point with independent-particle optics (36 atoms, 192 k-points, 1 k-point for the optics, 46 empty bands, spin-polarised): 5.9 min on 16 vCPUs (Intel Xeon).", "Together these used 5.8 vCPU-hours."]}}